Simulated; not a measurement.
{"formula": "GePN3", "space_group": "P2_1", "property": "lattice thermal conductivity", "of": {"temperature_K": 300}, "method": {"name": "the phonons' Boltzmann equation with three-phonon, four-phonon and isotope scattering, and wave-like tunnelling between branches, on forces from r²SCAN", "program": "The DFT code, phono3py 4.13 and FourPhonon 1.3, with our own scripts for the force constants", "known_error": "In our test of r²SCAN near 300 K on 44 crystals that are bonded in three dimensions, it lay typically 13% above single crystals' measured values and 50% above polycrystals', and one in ten was off by a factor of 2."}, "notes": ["The conductivity is a mean over directions, for the perfect lattice as it is at 0 K, whether or not that survives to this temperature.", "The force constants were fitted to the forces in 142 randomly displaced supercells, with Born charges found by perturbation theory with r²SCAN.", "The strongest bonds set the cubic forces' share, which says little of a loosely held atom.", "The carriers' medians are weighted by the heat that each mode carries, and that of the free path needn't be the product of the other two. These medians follow whichever modes still carry the heat, so more scattering can raise them.", "Branches are counted from the lowest at each wavevector.", "The phonons' mesh has 891 wavevectors, and a listed mode's share of the heat is that of all its equivalent wavevectors together. The modes nearest Γ also stand for the longer waves that the mesh misses, so their shares, and those of the lowest frequencies, depend on the mesh.", "The grains' walls are taken to scatter every phonon. The values by axis within one grain include tunnelling.", "The crystal is taken as perfectly ordered, and any mixing of its elements on one kind of site, as in a solid solution, would usually lower the conductivity, and greatly if their masses differ widely.", "An element's sites are numbered in the order in which the structure lists them.", "Wavevectors q are in the reciprocal axes of the conventional cell.", "The remaining notes are on the crystal's structure and ground state.", "The gap in r²SCAN is typically 20 to 30% too narrow, by our tests."], "structure": {"cell": {"a": 5.356, "b": 4.762, "c": 5.384, "beta": 119.51}, "sites": [["Ge", "2a", 0.1813, 0, 0.1927], ["P", "2a", 0.4927, 0.511, 0.1578], ["N", "2a", 0.1746, 0.633, 0.0823], ["N", "2a", 0.2664, 0.0923, 0.5392], ["N", "2a", 0.4295, 0.1683, 0.0763]], "relaxed_in": "r²SCAN", "starting_structure": "a calculated one, made by putting other elements into a structure from the Materials Project or the Crystallography Open Database and relaxing it with the learned potential PET-OMat"}, "values": {"conductivity_W_per_m_K": 56, "conductivity_by_axis_W_per_m_K": {"a": 55, "b": 64, "c": 52}, "principal_conductivities_W_per_m_K": [50, 55, 64], "isotopically_pure_conductivity_W_per_m_K": 59, "conductivity_in_100_nm_grains_W_per_m_K": 17, "conductivity_by_axis_within_one_100_nm_grain_W_per_m_K": {"a": 16, "b": 18, "c": 16}, "frequency_below_which_heat_is_carried_in_100_nm_grains_cm-1": {"50%": 123, "90%": 236}, "percent_of_heat_by_the_lowest_three_branches_in_100_nm_grains": 80, "lattice_thermal_diffusivity_mm2_per_s": 27, "isochoric_heat_capacity_MJ_per_m3_K": 2.05, "heat_carriers": {"median_free_path_nm": 380, "median_speed_km_per_s": 4.7, "median_lifetime_ps": 69, "percent_of_heat_capacity_that_carries_half_the_heat": 0.67}, "frequency_below_which_heat_is_carried_cm-1": {"50%": 79, "90%": 154}, "percent_of_heat_by_frequency_cm-1": {"0 to 40": 11, "40 to 60": 25, "60 to 80": 19, "80 to 100": 9, "100 to 120": 14, "120 to 140": 8, "140 to 160": 5, "160 to 180": 3, "180 to 200": 1, "over 200": 5}, "percent_of_heat_by_branch": {"1": 31, "2": 39, "3": 23, "4": 2, "5": 1, "6": 1, "7 to 30": 3}, "modes_that_carry_the_most_heat": [{"branch": 3, "at": "q = (0, 1/11, 0)", "equivalent_wavevectors": 2, "frequency_cm-1": 55, "speed_km_per_s": 8.4, "lifetime_ps": 210, "percent_of_heat": 3.3}, {"branch": 2, "at": "q = (0, 1/11, 0)", "equivalent_wavevectors": 2, "frequency_cm-1": 35, "speed_km_per_s": 5.2, "lifetime_ps": 530, "percent_of_heat": 3.1}, {"branch": 2, "at": "q = (0, 1/11, 1/9)", "equivalent_wavevectors": 4, "frequency_cm-1": 56, "speed_km_per_s": 5.6, "lifetime_ps": 220, "percent_of_heat": 2.9}, {"branch": 2, "at": "q = (1/9, 0, 0)", "equivalent_wavevectors": 2, "frequency_cm-1": 43, "speed_km_per_s": 5.2, "lifetime_ps": 340, "percent_of_heat": 2.5}, {"branch": 2, "at": "q = (1/9, 0, −1/9)", "equivalent_wavevectors": 2, "frequency_cm-1": 43, "speed_km_per_s": 5.5, "lifetime_ps": 290, "percent_of_heat": 2.3}, {"branch": 2, "at": "q = (1/9, 1/11, −1/9)", "equivalent_wavevectors": 4, "frequency_cm-1": 51, "speed_km_per_s": 4.7, "lifetime_ps": 240, "percent_of_heat": 2.3}, {"branch": 1, "at": "q = (0, 1/11, 0)", "equivalent_wavevectors": 2, "frequency_cm-1": 25, "speed_km_per_s": 4.3, "lifetime_ps": 530, "percent_of_heat": 2.2}, {"branch": 1, "at": "q = (1/9, 0, 0)", "equivalent_wavevectors": 2, "frequency_cm-1": 36, "speed_km_per_s": 4.8, "lifetime_ps": 310, "percent_of_heat": 1.9}], "heat_capacity_weighted_anharmonic_linewidth_percent_of_frequency": 0.52, "cubic_forces_at_classical_thermal_displacements_percent_of_harmonic": 12, "four_phonon_percent_of_heat_carrying_phonons_scattering": 3, "tunnelling_percent_of_conductivity": 0}, "ground_state": {"method": "r²SCAN", "program": "dft", "energy_above_hull_meV_per_atom": 24, "magnetic_order": "none"}, "notes_on_the_results": {"notes": ["The direction of the lowest principal value lies 10° from the normal to a and b.", "The conductivity would be 3% higher without four-phonon scattering, and 1% lower in the relaxation-time approximation.", "Our own correction for the longest sound waves, which phono3py's mesh samples poorly, gives 17% of the conductivity.", "By the fitted force constants, the lowest optical mode at Γ is 179 cm⁻¹, moving the atoms mostly along a, with 62% of its kinetic energy on Ge and 29% on N (23% on N2); and the lowest mode of the waves that double the cell, at q = (0, 0, 1/2), is 65 cm⁻¹, moving the atoms mostly along a, with 48% of its kinetic energy on Ge, 33% on N (17% on N3 and 13% on N1) and 20% on P. A mode can be low because its atoms are heavy, so these shares needn't show which atom is held most loosely.", "A separate calculation of its harmonic spectrum, by frozen waves, found no imaginary mode at its own wavevectors."]}, "run_times": {"this_property": ["Drawing of randomly displaced supercells: 2 s on 4 vCPUs (Intel Xeon).", "r²SCAN single point, 14 runs (50 atoms): from 7 s (12 k-points) to 12 s (16 k-points) on 16 vCPUs (AMD EPYC), summing to 2.2 min.", "r²SCAN single point, 132 runs: from 7 s (30 atoms, 9 k-points) to 23 s (50 atoms, 9 k-points) on 4 vCPUs (AMD EPYC), summing to 32 min.", "r²SCAN DFPT permittivity and Born charges with their ground state (10 atoms, 96 k-points, further k-points of its own for the field's response): 8 s on 16 vCPUs (AMD EPYC).", "phono3py and FourPhonon, phonon Boltzmann transport with three-phonon scattering and randomly sampled four-phonon processes, after a fit of force constants to given forces (10 atoms, 891 three-phonon q-points): 4.7 min on 16 vCPUs (AMD EPYC).", "Together these used 4.0 vCPU-hours."]}}